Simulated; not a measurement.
{"formula": "Al4CO4", "space_group": "Cmc2_1", "property": "band gap under pressure", "method": {"name": "r²SCAN, from cells of slightly less and more volume with the shape and atoms relaxed, at 0 K", "program": "dft", "known_error": "In our tests of r²SCAN on nine mostly stiff crystals without moments, the gap's dE/d ln V was on average 1.0 eV from the measured one and its dE/dP 7 meV per GPa, though a soft crystal's error per GPa can be many times that."}, "notes": ["The remaining notes are on the crystal's structure and ground state.", "The gap in r²SCAN is typically 20 to 30% too narrow, by our tests."], "caution": "Some of these results are doubtful; see the notes after them.", "structure": {"cell": {"a": 5.737, "b": 8.538, "c": 9.095}, "sites": [["Al", "4a", 0, 0.0619, 0], ["Al", "4a", 0, 0.3986, 0.0804], ["Al", "8b", 0.2288, 0.3359, 0.7904], ["C", "4a", 0, 0.1952, 0.1747], ["O", "4a", 0, 0.1952, 0.8448], ["O", "4a", 0, 0.4419, 0.7008], ["O", "8b", 0.2449, 0.0652, 0.4661]], "relaxed_in": "r²SCAN", "starting_structure": "a measured one from the Crystallography Open Database"}, "values": {"gap_slope_with_pressure_meV_per_GPa": null, "gap_slope_with_log_volume_eV": null, "least_direct_gap_slope_with_log_volume_eV": -5.54, "hydrostatic_bulk_modulus_GPa": 134}, "ground_state": {"method": "r²SCAN", "program": "dft", "energy_above_hull_meV_per_atom": 0, "band_gap_eV": 4.34, "magnetic_order": "none"}, "notes_on_the_results": {"notes": ["With 2% less and more volume (steps of 0.02 in ln V), and the shape and atoms relaxed, the pressure changes by +2.77 and −2.60 GPa, which is a bulk modulus of 134 GPa. Each 1% of volume changes a by 0.18%, b by 0.48% and c by 0.34%.", "The r²SCAN gap changes by +63 meV when squeezed and by −73 meV when stretched. Those make no single slope. The squeezed side alone gives a dE/d ln V of −3.16 eV and the stretched side −3.64, and neither counts as a result.", "The least direct gap changes by +109 meV when squeezed and by −113 meV when stretched, so its dE/d ln V is −5.54 eV and its dE/dP is 41.3 meV per GPa."]}, "run_times": {"this_property": ["r²SCAN relaxation in a fixed cell, 6 runs (18 atoms, 180 k-points): from 9 s (2 steps) to 42 s (6 steps) on 16 vCPUs, summing to 2.3 min.", "r²SCAN single point with band energies, 3 runs (18 atoms, 48 k-points, bands at 42 k-points): 11 s each on 4 vCPUs (AMD EPYC), summing to 33 s.", "Together these used 39 vCPU-minutes."]}}